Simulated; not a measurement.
{"property": "binding of a point defect to a dislocation", "host": "GaP", "host_structure": "zinc-blende", "dislocation": "Lomer edge dislocation", "burgers_vector": "1/2⟨110⟩, 3.86 Å long", "line": "⟨110⟩", "glide_plane": "{001}", "core": "P core", "form": "5/7 ring (rings as seen along the line)", "defect": "Zn in place of Ga", "series": ["Substitutes for Ga, and its vacancy, at the Lomer edge dislocation (P core) in GaP, by defect", "Zn in place of Ga at the dislocations of GaP, by dislocation"], "definition": "The defect's energy in the perfect crystal less that at its best place found at the core, each over the same cell without it, so that a positive value means attraction. The defect is defined by the atoms added and removed, and may take any shape. The main value has the Fermi level at the middle of each method's own gap, and on each side the charge that HSE06 makes stable there, among those found. The cores' own bands keep their filling.", "cell": "A periodic cell of 560 atoms, 15.4 Å long along the line, has two straight dislocations of opposite sign. Each lies 19 Å from the nearest other, and the cell was strained to cancel its mean stress, except along the line. The two cores are chemically unlike, and can carry opposite charges, which shifts each one's electrostatic potential. One dislocation takes the defect.", "method": "Plane-wave PAW DFT in our DFT code, at 0 K, with no vibrations or spin–orbit coupling. Every run has a cutoff of 330 eV (the middle of its fade, and below the program's default for many elements) and Gaussian smearing of 0.01 eV. r²SCAN relaxed the structures, at its own lattice. The values in HSE06 and a dielectric-dependent r²SCAN hybrid (10.7% exact exchange, which is 1/ε∞ in r²SCAN) are single points on those. Each supercell's energy follows our DFT code's search for lower electronic states, magnetic ones included. The reference is a perfect supercell of 576 atoms with the same length along the line. Forces are under 0.02 eV/Å, at the k-point (¼, ¼, ¼). Charged cells have Kumagai and Oba's correction, with r²SCAN's static permittivity (a mean of 11.4), and the two cells are aligned by the potential at the atoms farthest from the cores. A charge counts only where our own test finds its carriers bound to the defect, and not spread through the cell or along a core. A carrier that only a hybrid's own relaxation would trap is missed.", "search": "At the core the learned potential PET-MAD made 56 relaxations, from unlike sites and from random leaps. At each charge of the main search another learned potential relaxed 35 starts. DFT relaxed 9 structures: the lowest of those and some sites picked for their strain or bonding, and at other charges its own lowest and some with a bond opened. The perfect crystal was searched likewise, with 3 in DFT.", "known_errors": "This kind of calculation missed its small check against measurements. In Si, r²SCAN binds neutral O 44% and neutral B 90% more strongly than measured, and neutral Au 53% more weakly, though measurements average over sites. A weaker check of sites, mostly against images of nitride alloys, passed with 9 of 10: in eight cases in GaN, AlN and diamond (four from one experiment) r²SCAN puts the solute on the observed side of the core, as its size alone would, and in GaN it picks the dislocation that gathers more Al, but not the one that gathers more Mg. Binding energies in other hosts, and the charge levels, are unchecked. In 15 repeats, a cell with 1.8 times the atoms changed r²SCAN's binding by 0.025 eV (3%) on average, and by up to 0.08 eV (20%) for a charged dopant in GaAs. In 5, a longer line changed it by 0.016 eV (1%) on average. In 29 random cases, two searches from different seeds, one twice as wide and neither with exchanges of atoms, gave main values within 0.05 eV in 25. For a vacancy and an interstitial in SiC they differed by 0.6 and 0.7 eV (19 and 66%). In 6 cases the energy at some charge differed by over 0.1 eV, so the other charges and the levels are less sure. On 67 bindings in 14 semiconductors, r²SCAN in VASP differed by 0.024 eV (2%) on average, and at most by 0.18 eV (43%), for Cu in InP. That leaves out five in which VASP ended in another spin state, and those in which it gave no value. In 58 tests of r²SCAN, PBEsol and RPBE on small cells, these settings gave forces within 0.5% of those at 600 eV with the default cores.", "doubts": ["A charged defect's binding here includes the electrostatic potential of a charged line, which depends on the distance to the other core, and in a real crystal on its screening.", "Some of these results are doubtful; see the notes after them."], "charge": {"at_the_core": -1, "in_the_perfect_crystal": -1}, "binding_energy_eV": {"r²SCAN": 0.77, "HSE06": 0.84, "dielectric-dependent r²SCAN hybrid": 0.82}, "agreement": "All find attraction. They span 0.07 eV, or 9% of their mean size.", "by_charge": {"+1": {"r²SCAN at the core": "leaves holes in a band", "r²SCAN in the perfect crystal": "leaves holes in a band"}, "0": {"r²SCAN at the core": "leaves holes in a band", "r²SCAN in the perfect crystal": "leaves holes in a band"}, "−1": {"r²SCAN at the core": "4 P at 2.40–2.57 Å, 0.0 μB", "r²SCAN in the perfect crystal": "4 P at 2.35 Å, 0.0 μB", "binding_eV": {"r²SCAN": 0.77, "HSE06": 0.84}}}, "charge_levels": {"about": "Transitions between the charges that count, in eV above the perfect crystal's valence edge, so with no shallow, hydrogen-like ones. HSE06 has only the charges that r²SCAN makes stable in or near its gap, at the core or in the crystal. The core's are given only within the window in which the clean core stays neutral, as judged by the clean array's bands and by opening a bond to trap two carriers.", "r²SCAN": {"crystal's_gap": 1.85, "in_the_perfect_crystal": "none found", "window": [0.34, 1.14], "at_the_core": "none found", "binding_eV_with_the_Fermi_level_at_the_window's_ends": [0.77, 0.77]}, "HSE06": {"crystal's_gap": 2.23, "in_the_perfect_crystal": "none found", "window": [0.37, 1.59], "at_the_core": "none found", "binding_eV_with_the_Fermi_level_at_the_window's_ends": [0.84, 0.84]}}, "by_place": {"about": "r²SCAN's binding at each unlike place that it relaxed, with the charge −1 there and in the perfect crystal. ", "columns": ["x from the core's middle (Å)", "y", "the clean site's volume (% over the crystal's)", "nearest atoms", "binding (eV)"], "rows": [[0.0, -3.5, 18.0, "4 P at 2.40–2.57 Å", 0.77], [2.6, -0.9, 7.6, "4 P at 2.36–2.54 Å", 0.65], [9.5, 7.3, 0.0, "4 P at 2.33–2.37 Å", 0.03, "between the dislocations"], [0.0, 5.1, -8.8, "4 P at 2.26–2.28 Å", 0.02]]}, "structures_in_r²SCAN": {"about": "Of the main states. Atoms are given in Å from the guest, with z along the line, and at the core y normal to {001}. The crystal's nearest neighbours are 2.36 Å apart. A Löwdin charge depends on its basis, and suits only a comparison of the two places.", "clean_core": {"period_ang": 3.86, "in_7.71_ang_of_line": {"rings_of_3_4_5_or_7_atoms": {"5": 4, "7": 4}, "atoms_without_their_four_usual_neighbours": {"P bonded to 3 Ga and 1 P": 4}}, "shortest_and_longest_bonds_ang": {"Ga–P": [2.26, 2.55], "P–P": [2.24, 2.24]}, "least_and_greatest_bond_angle_deg": [94, 128]}, "at_the_core": {"ang_from_the_core's_middle": 3.5, "side": "away from the extra half-plane (stretched)", "clean_site's_Voronoi_volume_percent_over_the_crystal's": 18.0, "clean_site's_neighbours": {"P": 4}, "electron's_potential_energy_at_the_clean_site_over_the_far_atoms'_eV": -0.71, "nearest_atoms": "4 P at 2.40–2.57 Å", "ang_off_its_site": 0.01, "host_atoms_that_moved_over_0.3_bonds": 0, "Lowdin_charge_e": 1.24, "moment_added_to_the_cell_muB": 0.0, "charge_correction_eV": 0.06, "atoms": ["Zn 0.00 0.00 0.00", "P 0.00 -1.44 1.91", "P 0.00 -1.45 -1.91", "P -2.21 1.29 0.00", "P 2.22 1.29 0.00", "Ga 0.00 -0.05 -3.83", "Ga 0.00 -0.05 3.83", "Ga -1.93 -2.90 1.94", "Ga -1.93 -2.90 -1.94", "Ga 1.94 -2.90 1.93", "Ga 1.94 -2.90 -1.94", "Ga -4.11 -0.13 0.00", "Ga 4.12 -0.13 0.00", "Ga -2.58 2.63 -1.90", "Ga -2.58 2.63 1.90", "Ga 2.59 2.63 -1.90", "Ga 2.59 2.63 1.90"]}, "in_the_perfect_crystal": {"nearest_atoms": "4 P at 2.35 Å", "ang_off_its_site": 0.0, "host_atoms_that_moved_over_0.3_bonds": 0, "Lowdin_charge_e": 1.29, "moment_added_to_the_cell_muB": 0.0, "charge_correction_eV": 0.07, "atoms": ["Zn 0.00 0.00 0.00", "P 1.11 -0.78 1.92", "P 1.11 -0.78 -1.92", "P 0.00 2.35 0.00", "P -2.22 -0.78 0.00", "Ga 0.02 -0.01 3.83", "Ga 2.19 3.15 0.00", "Ga 1.12 -3.12 1.94", "Ga 0.02 -0.01 -3.84", "Ga -2.24 -3.12 0.00", "Ga 3.31 -0.02 1.94", "Ga -1.10 3.15 1.90", "Ga 1.12 -3.12 -1.94", "Ga -1.10 3.15 -1.90", "Ga -3.33 -0.01 1.90", "Ga 3.31 -0.01 -1.94", "Ga -3.33 -0.01 -1.90"]}}, "notes_on_the_results": {"doubts": ["So whatever happens over about 5 Å from a core may owe more to the cell than to a lone dislocation."]}, "run_times": ["r²SCAN relaxation of the host alone in the dipole's cell, with a search for lower electronic states, in our DFT code (560 atoms): 37 s on one H200.", "a search of a defect's sites and shapes, with the learned potential PET-MAD, 2 runs (560 to 576 atoms): 125 to 234 s each on 16 vCPUs (AMD EPYC, Intel Xeon).", "r²SCAN relaxation of the defect in the dipole's cell, with a search for lower electronic states, in our DFT code, 9 runs (560 atoms): 39 to 80 s each on one H100.", "relaxations with a learned potential, and not DFT, 6 runs (560 to 576 atoms): 3 to 6 s each on one shared H100.", "HSE06 single point of the defect in the dipole's cell, with a search for lower electronic states, in our DFT code (560 atoms): 84 s on one H100.", "HSE06 single point of the host alone in the dipole's cell, with a search for lower electronic states, in our DFT code (560 atoms): 84 s on one H200.", "r²SCAN relaxation of carriers that the clean core traps, in the dipole's cell, with a search for lower electronic states, in our DFT code, 2 runs (560 atoms): 68 to 69 s each on one H200.", "dielectric-dependent r²SCAN hybrid single point of the defect in the dipole's cell, with a search for lower electronic states, in our DFT code (560 atoms): 109 s on one H100.", "dielectric-dependent r²SCAN hybrid single point of the host alone in the dipole's cell, with a search for lower electronic states, in our DFT code (560 atoms): 104 s on one H200.", "r²SCAN relaxation of the host alone in the perfect supercell, with a search for lower electronic states, in our DFT code (576 atoms): 35 s on one H200.", "r²SCAN relaxation of the defect in the perfect supercell, with a search for lower electronic states, in our DFT code (576 atoms): 40 s on one H100.", "r²SCAN relaxation of the defect in the perfect supercell, with a search for lower electronic states, in our DFT code, 2 runs (576 atoms): 55 to 92 s each on one H200.", "HSE06 single point of the defect in the perfect supercell, with a search for lower electronic states, in our DFT code (576 atoms): 83 s on one H200.", "HSE06 single point of the host alone in the perfect supercell, with a search for lower electronic states, in our DFT code (576 atoms): 79 s on one H200.", "dielectric-dependent r²SCAN hybrid single point of the defect in the perfect supercell, with a search for lower electronic states, in our DFT code (576 atoms): 113 s on one H200.", "dielectric-dependent r²SCAN hybrid single point of the host alone in the perfect supercell, with a search for lower electronic states, in our DFT code (576 atoms): 112 s on one H200."]}